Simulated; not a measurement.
{"material": "amorphous Zr₈₆Ba₁₄ oxide", "nominal_atomic_percent": {"Ba": 4.9, "O": 65.03, "Zr": 30.07}, "how_its_cells_were_made": "The learned potential PET-MAD-S 1.6 cooled 6 melts of about 100 atoms (starting temperature 3800 to 4300 K) at 84 to 250 K/ps, with its pressure corrected to DFT's, to 45% of their starting temperature, and then to 300 K in a few ps. VASP, in r²SCAN+rVV10 without spin, then relaxed each glass's atoms and volume at 0 K. Springs kept the hot anions from pairing. So fast a quench leaves more disorder than a real glass has, and the composition may really crystallise or unmix.", "cell": "Number 1 of 6. One cell's values scatter about the glass's.", "atoms_in_the_cell": {"Ba": 5, "O": 65, "Zr": 30}, "structure": {"method": "A learned potential's quench, last relaxed in r²SCAN+rVV10 by our DFT code.", "cubic_cell_side_angstrom": 11.105, "positions_angstrom": {"Ba": [[3.67, 0.46, 2.23], [6.11, 0.15, 5.91], [9.68, 0.14, 8.29], [9.56, 3.09, 4.58], [4.44, 7.16, 8.26]], "O": [[7.16, 7.49, 9.23], [3.01, 9.43, 4.04], [8.92, 2.63, 7.69], [4.1, 4.29, 6.4], [4.3, 9.68, 9.63], [2.19, 4.4, 8.24], [6.43, 0.12, 2.75], [3.73, 7.67, 5.88], [9.17, 7.05, 0.06], [0.43, 2.73, 2.59], [0.57, 8.39, 4.53], [8.09, 2.13, 10.45], [3.25, 1.8, 8.33], [2.18, 8.85, 8.18], [1.93, 5.09, 4.42], [7.54, 6.85, 2.49], [2.63, 9.06, 0.91], [6.33, 3.29, 4.54], [3.32, 3.19, 2.31], [8.93, 10.72, 1.45], [5.88, 2.09, 7.96], [0.23, 5.11, 0.92], [5.1, 2.67, 10.22], [0.03, 0.94, 0.08], [5.47, 5.91, 4.14], [6.01, 0.13, 11.06], [2.8, 7.17, 2.74], [8.97, 2.25, 1.83], [10.87, 3.4, 10.08], [10.69, 5.52, 3.5], [1.09, 10.77, 2.5], [10.81, 8.19, 1.84], [2.41, 3.23, 10.86], [6.04, 4.66, 7.96], [6.79, 6.77, 6.41], [3.35, 10.66, 6.48], [5.05, 8.49, 2.13], [7.4, 8.67, 0.68], [7.91, 5.15, 4.57], [2.03, 2.24, 5.48], [9.94, 0.58, 3.99], [0.57, 10.49, 6.18], [6.19, 8.7, 4.43], [2.99, 0.57, 10.71], [2.82, 5.37, 1.04], [8.68, 8.87, 3.69], [8.58, 10.37, 6.16], [9.38, 7.19, 5.75], [9.87, 8.21, 8.11], [8.75, 5.06, 7.98], [1.2, 7.09, 6.75], [6.22, 10.6, 8.39], [8.43, 9.92, 9.89], [7.76, 4.68, 10.41], [0.12, 5.77, 9.11], [0.24, 9.07, 10.26], [5.34, 7.52, 10.78], [0.55, 2.26, 7.86], [8.53, 4.78, 1.75], [1.28, 0.06, 8.83], [2.31, 7.13, 10.19], [4.04, 5.04, 9.96], [0.01, 4.59, 6.24], [6.17, 2.88, 1.67], [5.56, 5.45, 1.3]], "Zr": [[9.96, 9.97, 4.93], [2.2, 8.98, 6.02], [9.25, 3.54, 0.28], [7.69, 7.2, 4.56], [10.68, 0.91, 2.07], [6.71, 4.59, 2.87], [8.37, 6.95, 7.75], [7.11, 6.53, 0.21], [1.31, 1.8, 9.92], [10.53, 3.98, 8.11], [1.5, 8.83, 2.66], [1.65, 4.32, 2.52], [3.7, 7.28, 0.82], [1.76, 5.11, 10.28], [0.07, 6.46, 5.22], [0.56, 7.67, 8.7], [4.36, 7.75, 3.99], [9.55, 9.15, 0.19], [4.23, 3.65, 8.48], [9.99, 6.33, 1.81], [1.89, 0.82, 6.93], [7.38, 3.31, 8.79], [2.1, 4.06, 6.11], [7.29, 1.19, 1.19], [4.85, 0.73, 9.37], [6.02, 4.78, 5.82], [6.44, 9.37, 10.0], [6.96, 9.3, 2.55], [2.3, 9.83, 10.05], [4.36, 3.83, 0.66]]}}, "density": {"method": "The volume that VASP's r²SCAN+rVV10 gave after the learned potential's quench.", "known_error": "It was 4% from the measured density (root mean square) in 45 oxide glasses and dense films.", "g_per_cm3": 5.41}, "thermal_conductivity": {"method": "Calculated by the harmonic theory of Allen and Feldman, in r²SCAN+rVV10 without spin, by our plane-wave PAW DFT code. That relaxed the cell's atoms again at its volume, to 0.003 eV/Å, and found its force constants by perturbation theory, at 500 eV and Γ. They were interpolated to 4×4×4 wavevectors, with the long-ranged forces of the Born charges. A mode's diffusivity sums its couplings to the others by the heat flux, and we gave that sum's delta function a Gaussian's standard deviation of 1.1 meV, which is four spacings of the lower half of the modes. The modes have Bose–Einstein statistics, and the structure is frozen at every temperature. Anharmonicity, the long free paths of sound waves, any electrons' heat and a film's interfaces are left out.", "known_error": "It usually reads low, and it failed its check on films. For about 55 bulk oxide glasses at room temperature, it gave a median 0.8 of the measured value, and 0.65 to 1.1 for eight in ten. About a quarter of those were measured as diffusivities, which we multiplied by our own heat capacities. For 19 oxide and nitride films the median was 0.8 too, but that range was 0.5 to 1.6, and it predicted the changes between one laboratory's films no better than assuming none. In–Zn and In–Ga–Zn oxides read 0.45 to 0.75, and no oxide of Hf or Zr could be checked. Other temperatures are nearly unchecked, and the cold values can be much lower still, as Si₃N₄'s was at 100 K.", "at_300_k_w_per_m_k": 0.858, "along_x_y_and_z_at_300_k_w_per_m_k": [0.86, 0.874, 0.84], "by_temperature_w_per_m_k": {"100 K": 0.426, "150 K": 0.596, "200 K": 0.717, "250 K": 0.8, "300 K": 0.858, "400 K": 0.928, "500 K": 0.966, "600 K": 0.988}}, "dielectric_response": {"method": "Perturbation theory in r²SCAN+rVV10 by our DFT code, on a shifted 2×2×2 mesh, with the ions' part from the harmonic modes at Γ. One soft mode can dominate that part in a cell.", "known_error": "These weren't themselves checked against measurements. In 356 oxide cells both constants were a median 2% above those of a method in VASP, whose static constant erred by about 25% against measured oxides. That one was 1.6 to 1.8 times too high for five of nine films with much La or Zr, and only 0.4 to 0.6 of the four highest measured constants, those of Nb₂O₅, SrTa₂O₆, LaLuO₃ and a bismuth borate.", "electronic_dielectric_constant": 4.4, "static_dielectric_constant": 22.9, "mean_born_charges_e": {"Ba": 2.89, "O": -2.54, "Zr": 5.02}}, "notes_on_the_results": {"remarks": ["1 of the 6 melts showed Bragg peaks at first, and ended amorphous only when cooled again, faster."]}, "run_times": ["r²SCAN+rVV10 relaxation, perturbation theory with a field and Allen–Feldman sums in our DFT code (100 atoms): 669 s on 16 vCPUs (AMD EPYC)."]}